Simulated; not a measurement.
{"formula": "Hf4Mn7Ge6", "space_group": "Im-3m", "property": "relaxed structure and formation energy", "method": {"name": "r²SCAN", "program": "dft", "known_error": "On magnetic metals in our tests, it missed measured formation enthalpies by 0.08 eV per atom and volumes by 2% on average. Its competing phases and elements may have used any of our builds. Put on one zero, their energies agreed within 0.13 meV per atom in nine of ten, but about one magnetic run in fifty ended in another state."}, "notes": ["A learned potential took the relaxation's first steps, and DFT finished it. No distortion of lower symmetry was looked for, except any that an order of spins or orbitals brings, so the crystal may be unstable against one.", "The values with spin–orbit coupling rest on a further run, with no atom moved and the spins started along c. All the others leave it out.", "The hull is built from a list of measured and predicted phases of these elements, in the same method. Most of those were relaxed by a learned potential and then loosely by DFT, which in a few left the potential's cell as it was.", "In our tests the cohesive energies of 22 transition metals missed by 0.4 eV per atom on average, and a compound carries its elements' errors in proportion.", "The states at the Fermi level are averaged over about 0.1 eV.", "A label such as Mn1 counts that element's sites, in the structure's order.", "The formation energy is relative to hcp Hf, antiferromagnetic δ-Mn (lower in r²SCAN than its usual form) and diamond Ge.", "Our list of phases has no other structure of this formula, so none was compared.", "r²SCAN can give a metal moments that are too large, or that the real one lacks, and can choose the wrong order.", "r²SCAN's large moments on Mn made several metals' volumes over 5% too large in our tests."], "values": {"formation_energy_eV_per_atom": -0.404, "energy_above_hull_meV_per_atom": 96, "cohesive_energy_eV_per_atom": 4.6, "band_gap_eV": 0.0, "states_at_fermi_level_per_eV_per_atom": 0.5, "unenhanced_sommerfeld_coefficient_mJ_per_K2_per_mol_of_atoms": 1.18, "density_g_per_cm3": 9.67, "volume_Å3_per_atom": 15.5, "magnetic_order": "ferrimagnetic", "kind_of_order_is_decided_in_this_method": true, "net_moment_μB_per_formula_unit": 13.06, "formation_energy_with_spin_orbit_eV_per_atom": -0.404, "band_gap_with_spin_orbit_eV": 0.0, "states_at_fermi_level_with_spin_orbit_per_eV_per_atom": 0.49, "dimensions_of_bonding": 3, "is_polar": false, "nearest_neighbours_Å": {"Mn–Ge": 2.51, "Hf–Mn": 2.86}, "neighbours": {"Hf": "6 Mn at 2.86 Å and 6 Ge at 2.90 Å [distorted cuboctahedron]", "Mn1": "6 Ge at 2.51 Å [octahedron]", "Mn2": "4 Ge at 2.53 Å, 4 Mn at 2.86 Å and 4 Hf at 2.86 Å [cuboctahedron]", "Ge": "5 Mn (1 at 2.51 and 4 at 2.53 Å) and 4 Hf at 2.90 Å"}, "shortest_distances_of_other_pairs_Å": {"Ge–Ge": 3.06}, "lowest_mixture_of_other_formulas": [{"formula": "HfMnGe", "space_group": "P-62m", "share_of_atoms": 0.706, "formation_energy_eV_per_atom": -0.632, "structure_is_from": "the Materials Project"}, {"formula": "Mn5Ge3", "space_group": "P6_3/mcm", "share_of_atoms": 0.282, "formation_energy_eV_per_atom": -0.193, "structure_is_from": "the Materials Project"}, {"formula": "Ge", "share_of_atoms": 0.012}], "energy_above_that_mixture_meV_per_atom": 96}, "structure": {"cell": {"a": 8.077}, "sites": [["Hf", "8c", 0.25, 0.25, 0.25], ["Mn", "2a", 0, 0, 0], ["Mn", "12d", 0.25, 0, 0.5], ["Ge", "12e", 0.3108, 0, 0]], "relaxed_in": "r²SCAN", "before_relaxation": {"source": "a calculated one from the Alexandria database", "space_group": "Im-3m", "cell": {"a": 8.002}, "sites": [["Hf", "8c", 0.25, 0.25, 0.25], ["Mn", "2a", 0, 0, 0], ["Mn", "12d", 0.25, 0, 0.5], ["Ge", "12e", 0.3121, 0, 0]]}}, "notes_on_the_results": {"notes": ["The relaxed crystal is itself among the listed phases, one built by analogy with a form of Hf₄Co₇Ge₆."]}, "run_times": {"relaxation_and_ground_state": ["The learned potential PET-OMat, first guess at the structure, which DFT may not use (17 atoms): 18 s on 4 vCPUs (Intel Xeon).", "r²SCAN single point, 3 runs (17 atoms, spin-polarised): from 15 s (6×6×6 k-mesh, light settings) to 16 s (32 k-points) on 4 vCPUs (Intel Xeon), summing to 46 s.", "r²SCAN single point, 13 runs (spin-polarised): from 9 s to 62 s (both of those: 17 atoms, 6×6×6 k-mesh, light settings) on 16 vCPUs, summing to 6.0 min.", "r²SCAN relaxation, 3 runs (spin-polarised): from 16 s (17 atoms, 6×6×6 k-mesh, 6 steps) to 93 s (34 atoms, 5×5×5 k-mesh, 6 steps) on 16 vCPUs, summing to 2.2 min.", "r²SCAN single point with band energies (17 atoms, 7×7×7 k-mesh, bands at 50 k-points, spin-polarised): 17 s on 16 vCPUs (Intel Xeon).", "r²SCAN single point with density of states (17 atoms, 5×5×5 k-mesh, 10×10×10 k-mesh for the density of states, spin-polarised): 11 s on 16 vCPUs (Intel Xeon).", "r²SCAN+SOC single point with density of states (17 atoms, 5×5×5 k-mesh, 10×10×10 k-mesh for the density of states): 76 s on 16 vCPUs (Intel Xeon).", "Together these used 2.7 vCPU-hours."]}}